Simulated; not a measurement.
{"title": "A matched pair for the selective deposition of HfO₂: Hf(MeCp)₂Me(OMe), with BuSH as the inhibitor, on Cu(111) and on SiO₂", "precursor": "Hf(MeCp)₂Me(OMe) [methoxo(methyl)bis(methylcyclopentadienyl)hafnium]", "inhibitor": "BuSH [butanethiol]", "co-reactant": "H₂O [water]", "series": ["Selective deposition: each precursor, after BuSH [butanethiol], on two surfaces. The first is bare Cu(111), and the second is amorphous SiO₂ with 4.1 OH per nm²", "Selective deposition: Hf(MeCp)₂Me(OMe) [methoxo(methyl)bis(methylcyclopentadienyl)hafnium], after each inhibitor, on two surfaces. The first is bare Cu(111), and the second is amorphous SiO₂ with 4.1 OH per nm²"], "method": "Plane-wave PAW DFT, on periodic slabs. Learned potentials quenched any glass and proposed the poses and paths, and r²SCAN+rVV10 refined the lowest, so it gives the structures, bond lengths and charges. The other functionals' energies are single points on those structures, with hybrids only where the slab has a gap. A lower pose or path may exist, and only a few sorts of first reaction were searched. On a layer those were up to three sorts at what is left of the surface, and one attack on the inhibitor.", "known_errors": "Such calculations failed our test of whether they predict a measured selectivity. A kinetic rule, which we fixed beforehand, turned their energies into a call of growth on one surface, on the other, or with no selectivity. It was right for 22 of 50 published cases (44%), where always saying “no selectivity” is right for 25. Of the 25 selective cases it got 6 and had 3 backwards, and it called 9 of the other 25 selective. Where all the functionals agreed it was right for 19 of 38. On 24 further cases it got 11, as does that same guess. This tests the slabs, the energies and that rule together, and says nothing of any one energy's accuracy. The simpler comparisons of rates that are given here weren't tested themselves, and neither they nor the methods' agreement should be read as a forecast of whether or where a film grows. Each surface is one small, ideal patch, which is taken to stay as it is. A rate is that of the most reactive site that was found, however scarce, so a face with few such sites can seem as reactive as one with many. Steps, grain boundaries, dirt, later reactions, the precursor's decomposition in the gas and the growth of nuclei are left out, so a ratio of first steps' rates isn't a film's selectivity. This method's transition states missed our check against measurements: r²SCAN+rVV10 put 18 of 19, mostly of small molecules on silicon and metals, lower against the gas than experiments do, and was off by 0.38 eV on average (76% of their mean size, or 3.7 decades in a rate at 250 °C), and rev-vdW-DF2 by 0.30 eV (59%). A second check judged r²SCAN+rVV10's mean errors by pass marks that we fixed beforehand. Its measurements are mostly of small molecules, and its desorptions mostly of weakly bound ones, near 200 K. The 55 free-energy barriers to desorption from metals were 22% off, mostly too high, which passes, but is no better than guessing one value for all (rev-vdW-DF2 was 30% off, mostly too low, and misses). Without Au and Ag r²SCAN+rVV10's error is 32%, which would miss. The 31 on bare oxides and graphite were 18% off, which passes (rev-vdW-DF2 was 29% off, and misses). The 20 prefactors of desorption were 1.5 decades off, mostly too high, which only just passes, but is no better than guessing one value for all. The 16 free-energy barriers to a first reaction on metals were 26% off, mostly too low, which misses (rev-vdW-DF2 was 26% off, mostly too low, and misses). The 14 free-energy barriers to a layer's decomposition on metals were 51% off, mostly too high, which misses, and is no better than guessing one value for all (rev-vdW-DF2 was 50% off, and misses). The worst was four times too high, in a perfect layer that left its fragments no free site, and 3 more layers gave no value. The 10 chances that a precursor reacts at a collision were 4.2 decades off, too high in 8, which misses, and is no better than guessing one value for all (rev-vdW-DF2 was 4.0 decades off, too high in 8, and misses). About half of those references are our estimates from the dose that saturates a face, whereas the calculation is for its best site. The 12 chances that H₂ or CH₄ reacts at a collision with a metal were 1.6 decades off, too high in 12, which passes (rev-vdW-DF2 was 1.0 decades off, too high in 10, and passes). The 43 full layers' densities were 27% off, which misses. On metals the outcome was right for 42 of 43 molecules that react on heating, and 18 of 27 that leave whole, which misses. Another 5 of its slowest cases hadn't ended. No rate was checked for a precursor of Mo, Ru or Hf, on a native oxide, or for any precursor on a layer. The SiO₂ slab isn't in its lowest form. The values here count from the slab as it was prepared, unless they say otherwise.", "definitions": "Energies are electronic ones, in eV, with no zero-point term. A binding energy, a top and a reaction energy count from the surface and the molecule apart, and are negative where they lie lower. A reaction's top is its highest saddle, or what stands in for one, and its products may lie higher still. Its barrier is that top above the whole molecule's bound state, as it's given. No barrier was searched between that state and the gas or a path's start, so the desorption barrier is taken as the binding's size. A reaction's values are those of the site where its path was followed, and its product may lie lower at another. A table of the fastest reaction's rates takes each method's own fastest at each temperature. But on a layer each reaction's way in from the gas was followed too, and gives the top where it's the harder step. A layer's loss counts from the intact layer, with any co-reactant apart. It's that of one of the better-held molecules, so a weaker one may go sooner, and the last ones later. A method that has no value for it is given r²SCAN+rVV10's in the fates. Those and the uptakes are a freshly dosed layer's, before any co-reactant. A star marks what is bound to the surface, and ·H a molecule or ligand that has taken up a hydrogen.", "rates": {"about": "Rates are by transition-state theory, from each named method's energies on r²SCAN+rVV10's structures, with a value for each temperature. The spread is the range of the methods' logarithms. rev-vdW-DF2 and optB88-vdW are close kin, so their agreement shows little. Gases are ideal, with their translation, rigid rotation, symmetry number and spin. Calculated vibrations are r²SCAN+rVV10's harmonic ones, of the whole molecule and of the surface's light atoms that it engages. A small imaginary one counts as real, and any under 50 cm⁻¹ is raised to that. Estimated vibrations come from a rule of ours, which turns a gas's rigid motions into soft vibrations and is fitted to calculated ones, so their prefactors are only typical ones. On 919 calculated states, most of them outside that fit, it misses the free energy's thermal part by 12% on average (about 13-fold in a rate at 280 °C), and by far more with bulky ligands, so it's shifted to match a like calculated state where there is one. For a bulky precursor that is bonded or reacting on an insulator's layer, that shift instead comes from fits of ours to how tightly its structure is held, made on about 4,000 calculated states. With each face left out in turn, they miss those states' thermal part by 5% on average (about threefold in a rate at 250 °C). They're less sure in the most crowded states, and at a top that is no saddle. On a conductor's layer the same fits are used, and are less sure, since they were made on insulators. They're corrected there by half of their mean miss on the clean face, for that precursor or else for others. Every site is taken to cover 0.2 nm², to match the calculated one, to ignore its neighbours and to trap each molecule that strikes it while it's empty. Desorption follows from that by detailed balance. “At once” marks a constant over kT/h, about 10¹³ s⁻¹, where this theory fails and no spread is given. A reaction's rate is how fast an unreacted site is converted for good, if that were its only reaction. A product can fall back until its by-product leaves, or until a further step uses it up, which is assumed to take a second. Only the time that a site spends unreacted is counted, so a rate can exceed that step's. A layer's group that leaves as a molecule counts as lost only once it's in the gas. An H atom that splits off an arriving molecule on a metal is assumed not to return. The rate includes the wait for a molecule, so it can't exceed the collisions, and methods that all reach that limit may still differ on the barrier. Tunnelling, other conformers and a weakly bound molecule's free gliding are left out, so the spread isn't the whole error. These are single steps on an ideal face, and not rates of growth.", "celsius": [150, 250, 350], "pressures_Pa": {"precursor": 10, "inhibitor": 100, "co-reactant": 100}}, "surfaces": {"Cu(111)": {"is": "bare Cu(111)", "work_function_eV": {"r²SCAN+rVV10": 4.94}}, "SiO₂": {"is": "amorphous SiO₂ with 4.1 OH per nm²", "note": "This is one patch of 1.5 nm² of one glass, whose sites differ from each other and from other patches'. It has strained small rings, and hollows about 5 Å deep.", "its_form_here": "These are the values of another form of the surface, 0.02 eV below the prepared one in r²SCAN+rVV10, to which it relaxed once a molecule was taken off.", "slab's_band_edges_from_the_vacuum_eV": {"r²SCAN+rVV10": {"highest_filled": -7.93, "lowest_empty": -1.73}, "HSE06-D3(BJ)": {"highest_filled": -8.87, "lowest_empty": -1.54}}}}, "precursor_on_the_clean_surfaces": {"Cu(111)": {"cell": "1.48 nm², 108 atoms before the gas, 3×3 k-points and 540 eV", "whole_molecule": {"held_by": "no bond or hydrogen bond, going by distances", "shortest_distances_Å": {"its H to the face's Cu": 1.98}, "bader_charge_of_the_bound_molecule_e": 0.03, "binding_energy_eV": {"r²SCAN+rVV10": -1.19, "rev-vdW-DF2": -0.87, "optB88-vdW": -1.08, "spread": "0.32 eV (27%)"}, "vibrations": "calculated", "desorption": {"log10_prefactor_per_second_at_250_C": 18.1, "log10_rate_constant_per_second": {"r²SCAN+rVV10": [4.6, 7.2, 9.0], "rev-vdW-DF2": [8.3, 10.2, 11.5], "optB88-vdW": [5.9, 8.3, 9.8], "spread": [3.7, 3.0, 2.5]}}}, "fastest_reaction_by_r²SCAN+rVV10_at_250_C": {"equation": "Hf(MeCp)₂Me(OMe) → C₁₄H₁₉HfO* + H*, by C–H scission", "doubts": ["Some of these results are doubtful; see the notes after them."], "sort": "scission of one of its C–H bonds", "lengths_at_its_top_Å": {"C–H, parting": 1.7}, "bader_charge_of_the_gas's_atoms_at_its_end_e": -0.62, "reaction_energy_eV": {"r²SCAN+rVV10": -1.23, "rev-vdW-DF2": -0.53, "optB88-vdW": -0.6, "spread": "0.70 eV (57%)"}, "vibrations": "calculated", "log10_prefactor_per_second_at_250_C": 10.9, "notes_on_the_results": {"doubts": ["By r²SCAN+rVV10 at 250 °C its H could return within a second, so its rate holds only if that H is carried off.", "Its reaction energy is that of a lower form of the product, to which no way was calculated."]}}, "other_reactions": [{"equation": "Hf(MeCp)₂Me(OMe) → Hf(MeCp)₂(OMe)* + Me*", "doubts": ["Some of these results are doubtful; see the notes after them."], "r²SCAN+rVV10": {"reaction_energy_eV": -1.2}, "notes_on_the_results": {"doubts": ["Its top is a constrained structure, and no saddle.", "At 250 °C its product mostly falls back."]}}]}, "SiO₂": {"cell": "1.45 nm², 101 atoms before the gas, 1×1 k-points and 540 eV", "whole_molecule": {"held_by": "1 hydrogen bond between its O and the face's H", "shortest_distances_Å": {"its O to the face's H": 1.56}, "its_most_stretched_bond": "Hf–O, by 4%", "bader_charge_of_the_bound_molecule_e": 0.09, "binding_energy_eV": {"r²SCAN+rVV10": -1.55, "rev-vdW-DF2": -1.45, "optB88-vdW": -1.84, "HSE06-D3(BJ)": -1.7, "ωB97M-V": -1.61, "spread": "0.39 eV (25%)"}, "vibrations": "calculated", "desorption": {"log10_prefactor_per_second_at_250_C": 20.0, "log10_rate_constant_per_second": {"r²SCAN+rVV10": [2.6, 6.0, 8.2], "rev-vdW-DF2": [3.8, 6.9, 9.0], "optB88-vdW": [-0.9, 3.1, 5.8], "HSE06-D3(BJ)": [0.8, 4.5, 6.9], "ωB97M-V": [1.9, 5.4, 7.7], "spread": [4.7, 3.8, 3.2]}}}, "fastest_reaction_by_r²SCAN+rVV10_at_250_C": {"equation": "O–H* + Hf(MeCp)₂Me(OMe) → O–Hf(MeCp)₂(OMe)* + CH₄", "doubts": ["Some of these results are doubtful; see the notes after them."], "sort": "exchange of its Me with the face's O–H", "lengths_at_its_top_Å": {"O–H, parting": 1.29, "Hf–C, parting": 2.41, "H–C, forming": 1.38, "Hf–O, forming": 3.57}, "reaction_energy_with_the_by_product_in_the_gas_eV": {"r²SCAN+rVV10": -2.88, "rev-vdW-DF2": -2.74, "optB88-vdW": -3.15, "HSE06-D3(BJ)": -2.94, "ωB97M-V": -2.95, "spread": "0.41 eV (14%)"}, "desorption_barrier_of_the_by_product_eV": "The products lie under 0.1 eV higher apart than where the path ended, which may be a strained state.", "vibrations": "calculated and estimated", "log10_prefactor_per_second_at_250_C": 12.4, "notes_on_the_results": {"doubts": ["Another proposed path, which might be lower, came to nothing in DFT."]}}, "other_reactions": [{"equation": "O–H* + Hf(MeCp)₂Me(OMe) → O–Hf(MeCp)₂Me* + MeOH", "r²SCAN+rVV10": {"reaction_energy_with_the_by_product_in_the_gas_eV": -1.07}}]}}, "inhibitor_on_the_clean_surfaces": {"Cu(111)": {"cell": "0.88 nm², 64 atoms before the gas, 4×4 k-points and 510 eV", "whole_molecule": {"held_by": "1 bond between its S and the face's Cu", "shortest_distances_Å": {"its S to the face's Cu": 2.34}, "bader_charge_of_the_bound_molecule_e": 0.05, "binding_energy_eV": {"r²SCAN+rVV10": -1.14, "rev-vdW-DF2": -0.9, "optB88-vdW": -1.0, "spread": "0.24 eV (21%)"}, "vibrations": "calculated", "desorption": {"log10_prefactor_per_second_at_250_C": 17.3, "log10_rate_constant_per_second": {"r²SCAN+rVV10": [4.6, 7.0, 8.7], "rev-vdW-DF2": [7.4, 9.3, 10.6], "optB88-vdW": [6.3, 8.4, 9.9], "spread": [2.8, 2.3, 1.9]}}}, "fastest_reaction_by_r²SCAN+rVV10_at_250_C": {"equation": "BuSH → SBu* + H*, by S–H scission", "doubts": ["Some of these results are doubtful; see the notes after them."], "sort": "scission of its S–H bond", "lengths_at_its_top_Å": {"S–H, parting": 1.67}, "bader_charge_of_the_gas's_atoms_at_its_end_e": -0.68, "vibrations": "calculated", "log10_prefactor_per_second_at_250_C": 13.1, "notes_on_the_results": {"doubts": ["Its reaction energy is that of a lower form of the product, to which no way was calculated."]}}, "other_reactions": [{"equation": "BuSH → SH* + C₄H₉*", "doubts": ["Some of these results are doubtful; see the notes after them."], "notes_on_the_results": {"doubts": ["At 250 °C its product mostly falls back.", "Its reaction energy is that of a lower form of the product, to which no way was calculated."]}}]}, "SiO₂": {"cell": "1.45 nm², 101 atoms before the gas, 1×1 k-points and 540 eV", "whole_molecule": {"held_by": "2 hydrogen bonds between its S and the face's H", "shortest_distances_Å": {"its S to the face's H": 2.17}, "bader_charge_of_the_bound_molecule_e": 0.09, "binding_energy_eV": {"r²SCAN+rVV10": -0.94, "rev-vdW-DF2": -0.9, "optB88-vdW": -1.14, "HSE06-D3(BJ)": -1.03, "ωB97M-V": -0.94, "spread": "0.24 eV (26%)"}, "vibrations": "calculated", "desorption": {"log10_prefactor_per_second_at_250_C": 17.4, "log10_rate_constant_per_second": {"r²SCAN+rVV10": [7.6, 9.5, 10.8], "rev-vdW-DF2": [8.1, 9.9, 11.1], "optB88-vdW": [5.2, 7.5, 9.1], "HSE06-D3(BJ)": [6.5, 8.6, 10.0], "ωB97M-V": [7.6, 9.5, 10.8], "spread": [2.9, 2.4, 2.0]}}}, "fastest_reaction_by_r²SCAN+rVV10_at_250_C": {"equation": "OH* + BuSH → SBu* + H₂O", "sort": "condensation of its S–H with the face's O–H group", "lengths_at_its_top_Å": {"S–H, parting": 1.68, "Si–O, parting": 1.74, "H–O, forming": 1.16, "Si–S, forming": 2.47}, "desorption_barrier_of_the_by_product_eV": {"r²SCAN+rVV10": 0.2, "rev-vdW-DF2": 0.06, "optB88-vdW": 0.13, "HSE06-D3(BJ)": 0.06, "ωB97M-V": 0.17, "spread": "0.14 eV (70%)"}, "vibrations": "calculated", "log10_prefactor_per_second_at_250_C": 11.9}, "other_reactions": [{"equation": "BuSH → SBu* + H*, by S–H scission, opening one of the face's Si–O bonds", "notes_on_the_results": {"doubts": ["At 250 °C its product mostly falls back.", "A path with a saddle 0.12 eV lower was passed over, for its poorer product or its other stages."]}}]}}, "inhibitor_layers": {"Cu(111)": {"form": "a layer of C₄H₉S from BuSH, held by S–Cu bonds (BuSH → C₄H₉S* + ½ H₂)", "molecules_in_the_cell": 9, "molecules_per_nm2": 6.1, "height_Å": 7.9, "bonds_to_the_face": {"S–Cu": {"for_each_molecule": 3.0, "mean_Å": 2.31}}, "share_of_the_face_hidden_from_above": 0.97, "widest_opening_from_above_Å": 0.4, "widest_opening_with_one_missing_Å": 2.2, "energy_of_adding_the_first_eV": {"r²SCAN+rVV10": -1.59, "rev-vdW-DF2": -1.2, "optB88-vdW": -1.23, "spread": "0.39 eV (25%)"}, "loss_by_heat": {"equation": "C₄H₉S* → C₄H₉* + S*", "doubts": ["Some of these results are doubtful; see the notes after them."], "reaction_energy_eV": {"r²SCAN+rVV10": 1.39, "rev-vdW-DF2": 1.29, "optB88-vdW": 1.25, "spread": "0.14 eV (10%)"}, "vibrations": "calculated and estimated", "log10_rate_of_crossing_its_top_per_molecule_per_second": {"r²SCAN+rVV10": [-5.1, -1.6, 0.7], "rev-vdW-DF2": [-3.7, -0.5, 1.7], "optB88-vdW": [-3.4, -0.3, 1.9], "spread": [1.7, 1.3, 1.2]}, "notes_on_the_results": {"doubts": ["By r²SCAN+rVV10 at 250 °C its product mostly falls back, so its rate of crossing is an upper limit on its decomposing by this path.", "In C₄H₉S* → C₄H₉* + S* nothing was followed to the gas. Its products lie where the path ended, which may be far above their lowest places. So the molecule may decompose nearly as fast as it crosses that top."]}}, "loss_by_H₂O": {"equation": "C₄H₉S* + H₂O → BuSH + OH*", "doubts": ["Some of these results are doubtful; see the notes after them."], "reaction_energy_with_the_by_product_in_the_gas_eV": {"r²SCAN+rVV10": 1.75, "rev-vdW-DF2": 1.65, "optB88-vdW": 1.76, "spread": "0.11 eV (6%)"}, "the_same_with_the_product_settled_to_a_lower_form_which_the_rates_do_not_use_eV": {"r²SCAN+rVV10": 1.51, "rev-vdW-DF2": 1.42, "optB88-vdW": 1.52, "spread": "0.10 eV (7%)"}, "vibrations": "calculated", "notes_on_the_results": {"doubts": ["A stretch of its way has no located saddle, and a higher one may lie there.", "This is of H₂O's binding. No bound state of the whole molecule was found."]}}}, "SiO₂": {"form": "a layer of C₄H₉S from BuSH, held by S–Si bonds, in place of some of the face's OH (BuSH + OH* → C₄H₉S* + H₂O)", "molecules_in_the_cell": 5, "molecules_per_nm2": 3.4, "height_Å": 3.5, "bonds_to_the_face": {"S–Si": {"for_each_molecule": 1.0, "mean_Å": 2.11}}, "share_of_the_face_hidden_from_above": 0.94, "widest_opening_from_above_Å": 1.6, "widest_opening_with_one_missing_Å": 2.4, "face's_protons_left_in_the_cell": {"O–H": 1}, "energy_of_adding_the_first_eV": {"r²SCAN+rVV10": 0.24, "rev-vdW-DF2": 0.19, "optB88-vdW": 0.06, "HSE06-D3(BJ)": 0.06, "ωB97M-V": 0.2, "spread": "0.18 eV (75%)"}, "notes_on_the_results": {"doubts": ["By r²SCAN+rVV10 this form wouldn't be taken up in 100 s at 100 Pa and then stay for a second, between 100 and 300 °C, so the layer may not form.", "At 200 °C, with the inhibitor at 100 Pa and what it gives off at 0.1 Pa, this layer's free energy is about 1.7 eV a cell above that of the clean face, by r²SCAN+rVV10 and a lone molecule's thermal terms. So it would fill only with more of the inhibitor, or less of that gas."]}}}, "precursor_on_a_full_layer": {"Cu(111)": {"note": "These take the layer as given, though r²SCAN+rVV10 doesn't show it to stay at 350 °C.", "cell": "1.48 nm², with 234 atoms in the slab and its layer, 2×2 k-points and a cutoff of 540 eV", "not_searched": ["The clean face's reaction Hf(MeCp)₂Me(OMe) → C₁₄H₁₉HfO* + H*, by C–H scission wasn't searched here."], "whole_molecule": {"held_by": "no bond or hydrogen bond, going by distances", "shortest_distances_Å": {"its H to an inhibitor's H": 2.32}, "height_of_its_Hf_above_the_undisturbed_layer's_highest_heavy_atom_Å": 4.4, "bader_charge_of_the_bound_molecule_e": 0.0, "binding_energy_eV": {"r²SCAN+rVV10": -0.54, "rev-vdW-DF2": -0.5, "optB88-vdW": -0.78, "spread": "0.28 eV (52%)"}, "vibrations": "estimated", "desorption": {"log10_rate_constant_per_second": {"r²SCAN+rVV10": ["at once", "at once", "at once"], "rev-vdW-DF2": ["at once", "at once", "at once"], "optB88-vdW": [10.8, 12.4, "at once"]}}}}, "SiO₂": "It wasn't calculated, since this layer isn't shown to stay at any of these temperatures, by any of the methods."}, "precursor_on_a_layer_with_one_molecule_missing": {"Cu(111)": {"note": "These take the layer as given, though r²SCAN+rVV10 doesn't show it to stay at 350 °C.", "cell": "1.48 nm², with 220 atoms in the slab and its layer, 2×2 k-points and a cutoff of 540 eV", "not_searched": ["The clean face's reaction Hf(MeCp)₂Me(OMe) → C₁₄H₁₉HfO* + H*, by C–H scission wasn't searched here."], "whole_molecule": {"held_by": "no bond or hydrogen bond, going by distances", "shortest_distances_Å": {"its H to an inhibitor's H": 2.11}, "height_of_its_Hf_above_the_undisturbed_layer's_highest_heavy_atom_Å": 2.5, "bader_charge_of_the_bound_molecule_e": 0.0, "binding_energy_eV": {"r²SCAN+rVV10": -0.66, "rev-vdW-DF2": -0.59, "optB88-vdW": -0.95, "spread": "0.36 eV (55%)"}, "vibrations": "estimated", "desorption": {"log10_rate_constant_per_second": {"r²SCAN+rVV10": [12.2, "at once", "at once"], "rev-vdW-DF2": ["at once", "at once", "at once"], "optB88-vdW": [8.8, 10.7, 12.0]}}}, "fastest_reaction_by_r²SCAN+rVV10_at_250_C": {"equation": "Hf(MeCp)₂Me(OMe) → Hf(MeCp)₂(OMe)* + Me*", "doubts": ["Some of these results are doubtful; see the notes after them."], "sort": "scission of its Hf–Me bond", "lengths_at_its_top_Å": {"Hf–C, parting": 3.26}, "reaction_energy_eV": {"r²SCAN+rVV10": 1.33, "rev-vdW-DF2": 1.23, "optB88-vdW": 0.83, "spread": "0.50 eV (38%)"}, "vibrations": "estimated", "log10_prefactor_per_second_at_250_C": 11.2, "notes_on_the_results": {"doubts": ["Its saddle wasn't followed down to the reactants and the products.", "Its product has a HfC₁₃H₁₇O with no bond to the face or the layer. Whether that would stay wasn't calculated.", "The search drew one of the face's own Cu atoms 2.1 Å up, and the energies include that. No barrier to that was calculated.", "The search drew one of the face's own Cu atoms 2.0 Å up in the products, and the energies include that. No barrier to that was calculated."]}}}, "SiO₂": "It wasn't calculated, since this layer isn't shown to stay at any of these temperatures, by any of the methods."}, "comparison": {"about": "These are calculated steps on ideal slabs, and no forecast of whether or where a film grows, even where the methods agree. A rule that we built on such steps called 22 of 50 published cases of selective deposition rightly (44%), where always saying “no selectivity” gets 25. What follows comes from the same states as the rates above. The precursor's uptake is how often an empty site gains it for at least a second. Where the bound molecule stays that long, every collision is assumed to count, less any that a calculated saddle before that state turns back. Otherwise it's the collisions times the chance of its likeliest reaction that leaves its central atom there. It has a range where a product can fall back or carry that atom off, or where the whole molecule, if it ignored its neighbours, would fill most sites but leaves within a second, as the further step that uses that state up takes a second or no time. Where r²SCAN+rVV10 has a by-product leave within that second, its calculated exit is the further step, and gives no range. By our own criterion the inhibitor stays where a lone molecule takes the layer's form within 100 s at 100 Pa, and then can't return to the gas within a second. A form that loses an H to a metal, or an acidic one to a bare metallic nitride's N or a metal's adsorbed O (whose hop to the metal is assumed), stays instead unless it's over 0.2 eV uphill in free energy, with that H adsorbed or gone as H₂ at 0.1 Pa, and always where we lack the H's energy. The layer is then taken to be complete, unless heat removes one of its molecules, or takes one over the top of a scission on a metal (other than a β hydrogen's), within a second, which may only thin it, and the precursor then has no rate. Nor has it where a form that wouldn't last crosses such a top, or loses one of two fragments other than H, sooner than it returns to the gas. Otherwise, where no form stays the surface is taken to be clean, though a few molecules may still break there, and where only another form does, whose layer wasn't calculated, the precursor has no rate. A layer is full by our own cut-off on what a further molecule gains, and a missing molecule's site is as it was before the inhibitor came. Further bonds, cross-links and reactions of a molecule's leftover ligands are left out, and only a few sorts of loss were searched. A form that has given off a by-product is assumed not to return, though on a hydroxylated oxide it might, by taking a neighbouring OH's proton.", "the_inhibitor's_fate": {"Cu(111)": {"r²SCAN+rVV10": ["stays", "stays", "may decompose"], "rev-vdW-DF2": ["stays", "stays", "may decompose"], "optB88-vdW": ["stays", "stays", "thins or decomposes"]}, "SiO₂": {"r²SCAN+rVV10": ["reacts too slowly to stay", "reacts too slowly to stay", "reacts too slowly to stay"], "rev-vdW-DF2": ["reacts too slowly to stay", "reacts too slowly to stay", "reacts too slowly to stay"], "optB88-vdW": ["reacts too slowly to stay", "reacts too slowly to stay", "reacts too slowly to stay"], "HSE06-D3(BJ)": ["reacts too slowly to stay", "reacts too slowly to stay", "reacts too slowly to stay"], "ωB97M-V": ["reacts too slowly to stay", "reacts too slowly to stay", "reacts too slowly to stay"]}}, "log10_of_the_precursor's_uptake_on_Cu(111)_over_that_on_SiO₂": {"without the inhibitor": {"r²SCAN+rVV10": ["-5.2 to 0.0", "-5.1 to -0.1", "-4.3 to 0.0"], "rev-vdW-DF2": ["-11.7 to -3.4", "-10.0 to -3.3", "-8.3 to -2.7"], "optB88-vdW": ["-10.3 to -2.1", "-9.7 to -3.1", "-9.2 to -3.6"], "spread": [6.5, 4.9, 4.9]}}, "at_250_C": {"the inhibitor": "By r²SCAN+rVV10, on Cu(111) the inhibitor stays, and on SiO₂ it reacts too slowly to stay. On Cu(111) heat breaks up a better-held molecule of the layer in very roughly 10^2 s (C₄H₉S* → C₄H₉* + S*, +1.4 eV), though its fragments lie so high, where its path ended, that they would nearly always rejoin. What that leaves can differ from the calculated gap.", "without the inhibitor": "By r²SCAN+rVV10, on Cu(111) the precursor is taken up by reacting (Hf(MeCp)₂Me(OMe) → C₁₄H₁₉HfO* + H*, by C–H scission), at about 10^-2 s⁻¹, or at very roughly 10^3 s⁻¹ if the product of another path (Hf(MeCp)₂Me(OMe) → Hf(MeCp)₂(OMe)* + Me*), which can fall back, is used up at once. On Cu(111) that holds only if the H that it loses doesn't return. On SiO₂ the precursor is taken up by reacting (O–H* + Hf(MeCp)₂Me(OMe) → O–Hf(MeCp)₂(OMe)* + CH₄), at about 10^3 s⁻¹. Its calculated uptake is left undecided between the two by r²SCAN+rVV10, but at least tenfold faster on SiO₂ by rev-vdW-DF2 and optB88-vdW."}}, "run_times": {"about": "Measured hours of all the calculations that this pair draws on, most of which other records share. A card is a GPU.", "programs": ["dft", "dft", "PET-MAD-S 1.6.0", "dft-python", "simple-dftd3 1.7"], "r²SCAN+rVV10": {"core_hours": 2999.92}, "rev-vdW-DF2": {"core_hours": 339.64}, "optB88-vdW": {"core_hours": 273.24}, "HSE06-D3(BJ)": {"core_hours": 0.23, "card_hours": 0.14}, "ωB97M-V": {"core_hours": 0.74, "card_hours": 0.27}, "searches, and other runs": {"core_hours": 1124.07, "card_hours": 0.27}}}